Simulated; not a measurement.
{"formula": "Sc5Co2Sb", "space_group": "I4/mcm", "property": "relaxed structure and formation energy", "method": {"name": "r²SCAN", "program": "dft", "known_error": "On magnetic metals in our tests, it missed measured formation enthalpies by 0.08 eV per atom and volumes by 2% on average. Its competing phases and elements may have used any of our builds. Put on one zero, their energies agreed within 0.13 meV per atom in nine of ten, but about one magnetic run in fifty ended in another state."}, "notes": ["A learned potential took the relaxation's first steps, and DFT finished it. No distortion of lower symmetry was looked for, except any that an order of spins or orbitals brings, so the crystal may be unstable against one.", "The values with spin–orbit coupling rest on a further run, with no atom moved and the spins started along c. All the others leave it out.", "The hull is built from a list of measured and predicted phases of these elements, in the same method. Most of those were relaxed by a learned potential and then loosely by DFT, which in a few left the potential's cell as it was.", "In our tests the cohesive energies of 22 transition metals missed by 0.4 eV per atom on average, and a compound carries its elements' errors in proportion.", "The states at the Fermi level are averaged over about 0.1 eV.", "A label such as Sc1 counts that element's sites, in the structure's order.", "The formation energy is relative to hcp Sc (ferromagnetic in r²SCAN, unlike the real metal; the moments lower that metal by about 40 meV per Sc atom), ferromagnetic fcc Co (lower in r²SCAN than its usual form) and rhombohedral Sb.", "Our list of phases has no other structure of this formula, so none was compared.", "r²SCAN puts the magnetic metals Cr, Fe and Co too low in energy beside many of their compounds, so one that has been made can seem unstable, most of all where that element is among its competing phases. In our tests, the formation energies of CoSb, Co₂P, Zr₂Co, HfCo₂, FeGe, FeSi and Cr₃Si lay about 0.1 to 0.2 eV per atom above measured ones, but those of Pt's alloys with Cr or Fe (CrPt₃, FePt, FePt₃ and Fe₃Pt) lay about as far below.", "r²SCAN can give a metal moments that are too large, or that the real one lacks, and can choose the wrong order."], "structure": {"cell": {"a": 6.813, "c": 13.931}, "sites": [["Sc", "4c", 0, 0, 0], ["Sc", "16l", 0.1685, 0.6685, 0.1333], ["Co", "8h", 0.3823, 0.8823, 0], ["Sb", "4a", 0, 0, 0.25]], "relaxed_in": "r²SCAN", "before_relaxation": {"source": "a calculated one from the Alexandria database", "space_group": "I4/mcm", "cell": {"a": 6.825, "c": 13.829}, "sites": [["Sc", "4c", 0, 0, 0], ["Sc", "16l", 0.1669, 0.6669, 0.1309], ["Co", "8h", 0.3707, 0.8707, 0], ["Sb", "4a", 0, 0, 0.25]]}}, "values": {"formation_energy_eV_per_atom": -0.419, "energy_above_hull_meV_per_atom": 67, "cohesive_energy_eV_per_atom": 4.44, "band_gap_eV": 0.0, "states_at_fermi_level_per_eV_per_atom": 0.7, "unenhanced_sommerfeld_coefficient_mJ_per_K2_per_mol_of_atoms": 1.66, "density_g_per_cm3": 4.77, "volume_Å3_per_atom": 20.21, "magnetic_order": "ferrimagnetic", "kind_of_order_is_decided_in_this_method": true, "net_moment_μB_per_formula_unit": 0.17, "formation_energy_with_spin_orbit_eV_per_atom": -0.419, "band_gap_with_spin_orbit_eV": 0.0, "states_at_fermi_level_with_spin_orbit_per_eV_per_atom": 0.7, "dimensions_of_bonding": 3, "is_polar": false, "nearest_neighbours_Å": {"Co–Co": 2.27, "Sc–Co": 2.72, "Sc–Sb": 3.01}, "neighbours": {"Sc1": "4 Co at 2.73 Å, 8 Sc at 3.14 Å and 2 Sb at 3.48 Å", "Sc2": "3 Co (2 at 2.72 and 1 at 2.77 Å), 2 Sb at 3.01 Å and 9 Sc at 3.14 to 3.71 Å", "Co": "1 Co at 2.27 Å and 8 Sc (4 at 2.72, 2 at 2.73 and 2 at 2.77 Å)", "Sb": "10 Sc (8 at 3.01 and 2 at 3.48 Å)"}, "lowest_mixture_of_other_formulas": [{"formula": "Sc12Co5Sb", "space_group": "Immm", "share_of_atoms": 0.45, "formation_energy_eV_per_atom": -0.318, "structure_is_from": "Alexandria"}, {"formula": "Sc2Sb", "space_group": "P4/nmm", "share_of_atoms": 0.3, "formation_energy_eV_per_atom": -0.899, "structure_is_from": "the Materials Project"}, {"formula": "ScCo", "space_group": "Pm-3m", "share_of_atoms": 0.25, "formation_energy_eV_per_atom": -0.295, "structure_is_from": "the Materials Project"}], "energy_above_that_mixture_meV_per_atom": 67}, "run_times": {"relaxation_and_ground_state": ["The learned potential PET-OMat, first guess at the structure, which DFT may not use (16 atoms): 8 s on 4 vCPUs (Intel Xeon).", "r²SCAN single point, 3 runs (16 atoms): from 24 s (147 k-points, light settings) to 73 s (128 k-points, spin-polarised, light settings) on 4 vCPUs (Intel Xeon), summing to 2.7 min.", "r²SCAN single point, 8 runs (spin-polarised): from 16 s (16 atoms, 288 k-points) to 1.9 min (32 atoms, 64 k-points, light settings) on 16 vCPUs, summing to 5.8 min.", "r²SCAN relaxation, 2 runs (spin-polarised): 50 s (16 atoms, 147 k-points, 10 steps) and 75 s (32 atoms, 60 k-points, 5 steps) on 16 vCPUs (AMD EPYC).", "r²SCAN single point, 3 runs (spin-polarised, light settings): from 71 s (32 atoms, 64 k-points) to 7.3 min (16 atoms, 147 k-points) on 16 vCPUs, summing to 10 min.", "r²SCAN single point with band energies (16 atoms, 288 k-points, bands at 90 k-points, spin-polarised): 59 s on 16 vCPUs (Intel Xeon).", "r²SCAN single point with density of states (16 atoms, 75 k-points, 600-point k-mesh for the density of states, spin-polarised): 22 s on 16 vCPUs (Intel Xeon).", "r²SCAN+SOC single point with density of states (16 atoms, 75 k-points, 600-point k-mesh for the density of states): 44 s on 16 vCPUs (AMD EPYC).", "Together these used 5.6 vCPU-hours."]}}